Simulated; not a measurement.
{"formula": "U4Tc7Si6", "space_group": "Im-3m", "property": "relaxed structure and formation energy", "method": {"name": "r²SCAN", "program": "dft", "known_error": "On compounds of Pa to Cm in our tests, with or without rVV10, it missed over 50 measured formation enthalpies by 0.07 to 0.08 eV per atom and 147 volumes by 2.2% on average."}, "notes": ["A learned potential took the relaxation's first steps, and DFT finished it. No distortion of lower symmetry was looked for, except any that an order of spins or orbitals brings, so the crystal may be unstable against one.", "The values with spin–orbit coupling rest on a further run, with no atom moved and the spins started along c. All the others leave it out. With Pa to Cm we haven't tested the coupling's effect on the formation energy against measurement, and it can differ much between functionals and between programs.", "The hull is built from a list of measured and predicted phases of these elements, in the same method. Most of those were relaxed by a learned potential and then loosely by DFT, which in a few left the potential's cell as it was.", "In our tests the cohesive energies of 22 transition metals missed by 0.4 eV per atom on average, and a compound carries its elements' errors in proportion.", "In our tests the cohesive energies of Th to Cm missed by up to 1 eV per atom.", "The density takes Tc's mass number as 98.", "The states at the Fermi level are averaged over about 0.1 eV.", "A label such as Tc1 counts that element's sites, in the structure's order.", "The formation energy is relative to α-U, hcp Tc and diamond Si.", "Our list of phases has no other structure of this formula, so none was compared.", "A partly filled 5f shell has several states in r²SCAN, and a calculation can end in one that is up to 0.1 eV per atom above the lowest, with another gap and another ranking of the magnetic orders. In our tests, r²SCAN's volumes for metals with moments on uranium ran from 4% too small to 7% too large.", "The moments on uranium are the spins alone, without the orbital moment, which opposes the spin and is usually as large or larger. The real moments on uranium, and their order, may be quite different, and in many such metals they vanish.", "DFT can miss strong correlation in the 5f bands of uranium, so the real states at the Fermi level may be quite different.", "r²SCAN can give a metal moments that are too large, or that the real one lacks, and can choose the wrong order."], "caution": "Some of these results are doubtful; see the notes after them.", "values": {"formation_energy_eV_per_atom": -0.602, "energy_above_hull_meV_per_atom": 0, "cohesive_energy_eV_per_atom": 6.11, "band_gap_eV": 0.0, "states_at_fermi_level_per_eV_per_atom": 0.49, "unenhanced_sommerfeld_coefficient_mJ_per_K2_per_mol_of_atoms": 1.14, "density_g_per_cm3": 10.88, "volume_Å3_per_atom": 16.21, "magnetic_order": "ferromagnetic", "kind_of_order_is_decided_in_this_method": true, "net_moment_μB_per_formula_unit": 2.76, "formation_energy_with_spin_orbit_eV_per_atom": -0.654, "band_gap_with_spin_orbit_eV": 0.0, "states_at_fermi_level_with_spin_orbit_per_eV_per_atom": 0.72, "dimensions_of_bonding": 3, "is_polar": false, "nearest_neighbours_Å": {"Tc–Si": 2.56, "U–Tc": 2.9}, "neighbours": {"U": "6 Tc at 2.90 Å and 6 Si at 2.94 Å [distorted cuboctahedron]", "Tc1": "6 Si at 2.56 Å [octahedron]", "Tc2": "4 Si at 2.56 Å, 4 Tc at 2.90 Å and 4 U at 2.90 Å", "Si": "5 Tc at 2.56 Å and 4 U at 2.94 Å"}, "shortest_distances_of_other_pairs_Å": {"Si–Si": 3.08}, "lowest_mixture_of_other_formulas": [{"formula": "UTc2Si2", "space_group": "I4/mmm", "share_of_atoms": 0.662, "formation_energy_eV_per_atom": -0.569, "structure_is_by_analogy": true}, {"formula": "UTcSi", "space_group": "Pnma", "share_of_atoms": 0.221, "formation_energy_eV_per_atom": -0.525, "structure_is_by_analogy": true}, {"formula": "U2Tc5Si", "space_group": "Pbam", "share_of_atoms": 0.118, "formation_energy_eV_per_atom": -0.269, "structure_is_by_analogy": true}], "energy_above_that_mixture_meV_per_atom": -78}, "structure": {"cell": {"a": 8.198}, "sites": [["U", "8c", 0.25, 0.25, 0.25], ["Tc", "2a", 0, 0, 0], ["Tc", "12d", 0.25, 0, 0.5], ["Si", "12e", 0.3123, 0, 0]], "relaxed_in": "r²SCAN", "before_relaxation": {"source": "a calculated one from the Materials Project", "space_group": "Im-3m", "cell": {"a": 8.198}, "sites": [["U", "8c", 0.25, 0.25, 0.25], ["Tc", "2a", 0, 0, 0], ["Tc", "12d", 0.25, 0, 0.5], ["Si", "12e", 0.3123, 0, 0]]}}, "notes_on_the_results": {"notes": ["The relaxed crystal is itself among the listed phases, one from the Materials Project, and the Materials Project or the COD lists a sample in its space group.", "Technetium and uranium have no stable isotopes, so this crystal is radioactive.", "Spin–orbit coupling's change in the states at the Fermi level is so large that it may come from a sharp peak in the density of states, and is then unreliable.", "Spin–orbit coupling takes its largest spin moment from 0.98 to 0.58 μB."]}, "run_times": {"relaxation_and_ground_state": ["r²SCAN single point, 4 runs (17 atoms): from 17 s (6×6×6 k-mesh, light settings) to 76 s (256 k-points, spin-polarised, light settings) on 4 vCPUs (AMD EPYC), summing to 3.2 min.", "r²SCAN single point, 9 runs (spin-polarised): from 39 s (17 atoms, 7×7×7 k-mesh) to 23 min (68 atoms, 128 k-points) on 16 vCPUs (AMD EPYC), summing to 53 min.", "r²SCAN relaxation, 3 runs (spin-polarised): from 96 s (17 atoms, 6×6×6 k-mesh, 6 steps) to 19 min (68 atoms, 75 k-points, 5 steps) on 16 vCPUs (AMD EPYC), summing to 25 min.", "r²SCAN single point with band energies (17 atoms, 8×8×8 k-mesh, bands at 50 k-points, spin-polarised): 48 s on 16 vCPUs (AMD EPYC).", "r²SCAN single point with density of states (17 atoms, 4×4×4 k-mesh, 8×8×8 k-mesh for the density of states, spin-polarised): 31 s on 16 vCPUs (AMD EPYC).", "r²SCAN+SOC single point with density of states (17 atoms, 4×4×4 k-mesh, 8×8×8 k-mesh for the density of states): 4.0 min on 16 vCPUs (AMD EPYC).", "Together these used 23 vCPU-hours."]}}